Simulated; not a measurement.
{"series": "Trapped holes in amorphous In–Ga–Zn oxide (In:Ga:Zn = 2:1:1)", "what_changes": "the site", "about": "These values are gathered from the members' own records, and the series may have further members that aren't given here. A pair of members is compared in the methods that have both. The methods disagree on it if two put it in opposite orders, each by more than any stated margin, and it's otherwise too close to tell if one is within that margin. Signs are counted likewise. A percentage is null where the mean size is within the margin. Agreement between methods doesn't show that they're right.", "quantities": [{"quantity": "the level (+2/0) from the conduction edge, in eV", "methods_and_checks": ["Plane-wave PAW DFT in our DFT code, in periodic amorphous cells of about 72 metal atoms that a learned potential quenched and r²SCAN relaxed. r²SCAN found the structures, and the hybrids are single points there. DD-PBE0 has 1/ε∞ of exact exchange, and HISS is a double range-separated hybrid. Each site is an O that was chosen for having the largest share of its cell's highest filled level in r²SCAN. \"HSE06, relaxed\" is no single point, but has each structure converged again in HSE06. At each charge DFT relaxed starting structures about the site. Where a first round of those gave a form of the wanted sort, with an even number of electrons, a learned potential proposed more. The lowest form of that sort was taken, which needn't be the lowest in the cell. Where hops were searched, it then settled, step by step, into any lower minimum that it reaches with its charge kept, either over less than 0.2 eV or, if that minimum is no hop away, by a way no higher than its lowest hop. The film wasn't annealed about it. No atom comes or goes, and charge 0 is the perfect film. At +2 two O are bonded, as a peroxide. The first starts lay within about 3.5 Å of the chosen O, and were followed wherever they relaxed to. At +1 one hole is trapped, within 4.2 Å of the chosen O, and may lie on other atoms. A single hole counts as trapped if two atoms have at least 0.45 of its spin in r²SCAN, by Hirshfeld's moments. r²SCAN tends to spread a hole, and to distort the film too little about it. It may find none where a hybrid would, and the hybrids' single points may bind one too weakly. That, or a missed form, would make the correlation energy U too low. So a hole was also relaxed in HSE06 directly, with the metals pushed back from one O near the defect, and the spin set there. It began from r²SCAN's lowest minimum, or from the form with no hole, and r²SCAN's starts may include its result. In \"HSE06, relaxed\", levels and comparisons between sites take the lower of the two forms, unless that hole went over 4.2 Å away. Where it's over 0.1 eV the lower, those comparisons leave out the other methods' values that involve this charge, as a film's means always do. They leave out those values in every method where HSE06's hole didn't stay at the defect, and r²SCAN's lies over 0.2 eV above one that spread or went elsewhere. A formation energy has the Fermi level at the same method's conduction edge and has Kumagai and Oba's correction for a charge's images. A level (q/q′) is the Fermi level at which those charges' lowest forms tie. Unless they say otherwise, levels are counted from the same method's conduction edge in the perfect cell, with its atoms at rest, so a positive one is in the band. The valence edge is that cell's highest filled level, and a level under it means that the holes would rather be in the band. Two charges' forms may lie at different places, and what is calculated from both then includes the energy of that move. A site that has no such form, as one that traps nothing, has no value. At 30 sites of ten such defects in three compositions, r²SCAN's search was repeated with up to twice the starts and other random shakes. Of their 55 forms, 51 kept their energy within 0.05 eV. The other four differed by 0.3 to 0.5 eV (20 to 35% of r²SCAN's mean gap), two each way, so a search can miss a lower form. In cells four times as large, relaxed again in r²SCAN at the lower cutoff and with no new search, 55 formation energies moved by 0.13 eV, and 39 levels by 0.12 (root mean squares; both about 9% of that gap). Those of charged added O, of two holes and of two trapped electrons moved by up to 0.5. One lone hole spread further there. At the same structures, 16 r²SCAN levels differed in VASP by 0.04 eV, and 47 formation energies by 0.08 (root mean squares; 3 and 6% of that gap). From each method's conduction edge, 27 two-electron levels of added O, and of N, F or Cl in an O's place, lay on average 0.60 eV higher in r²SCAN than in the RPA with G₀W₀'s edge, and 0.42 higher in HSE06 (20 and 14% of G₀W₀'s gap). DD-PBE0's and HISS's differed from the RPA's by 2 and 4% of it (root mean squares). No energy or level of this defect in an amorphous film was compared with a measurement, so those and their trends with composition are unchecked. We found no sound measured energy of a peroxide of In, Ga or Zn. In crystals, the enthalpies of making Li₂O₂, SrO₂ and BaO₂ from their metals' oxides and O₂ were compared with measured ones, at 298 K and with r²SCAN's harmonic modes. HSE06's were too high by 0.29 eV for each added O (a root mean square; 49% of their size), which misses our bar of 0.2 eV, DD-PBE0's by 49%, HISS's by 41% and r²SCAN's by 27%. HSE06's changes between metals were off by 17% of the measured changes, within our bar of 50%. In crystalline β-Ga₂O₃ a spin resonance is put down to a hole that traps itself on one O, though that is disputed. r²SCAN's search found none there, which is a miss. HSE06's direct relaxation was added after that, and so doesn't count, but traps one, with its level 0.14 eV (3% of the gap) over the valence edge. HSE06's gap of amorphous InGaZnO₄ is 21% under measured ones, and DD-PBE0's and HISS's are 8 to 9% over."], "members": [{"member": "cell 1, site 128", "r²SCAN": -1.19, "HSE06": -1.37, "DD-PBE0": -1.75, "HISS": -1.82, "HSE06, relaxed": -1.4}, {"member": "cell 2, site 144", "r²SCAN": -1.22, "HSE06": -1.43, "DD-PBE0": -1.81, "HISS": -1.97, "HSE06, relaxed": -1.47}, {"member": "cell 3, site 75", "r²SCAN": -1.32, "HSE06": -1.5, "DD-PBE0": -1.87, "HISS": -1.97, "HSE06, relaxed": -1.55}, {"member": "cell 4, site 138", "note": "Its defect led to a lower form of the cell.", "r²SCAN": -1.02, "HSE06": -1.12, "DD-PBE0": -1.48, "HISS": -1.46, "HSE06, relaxed": -1.14}, {"member": "cell 5, site 95", "r²SCAN": -1.44, "HSE06": -1.58, "DD-PBE0": -1.96, "HISS": -2.0, "HSE06, relaxed": -1.6}, {"member": "cell 6, site 127", "r²SCAN": -1.12, "HSE06": -1.28, "DD-PBE0": -1.65, "HISS": -1.75, "HSE06, relaxed": -1.31}, {"member": "cell 7, site 136", "r²SCAN": -1.4, "HSE06": -1.52, "DD-PBE0": -1.89, "HISS": -1.96, "HSE06, relaxed": -1.55}, {"member": "cell 8, site 155", "r²SCAN": -1.09, "HSE06": -1.23, "DD-PBE0": -1.61, "HISS": -1.7, "HSE06, relaxed": -1.26}], "agreement": {"margin": 0.05, "all methods": {"on_each_member's_sign": {"agree": 8, "disagree": 0}, "on_each_pair's_order": {"agree": 20, "disagree": 0, "too_close_to_tell": 8}}, "HSE06 against r²SCAN": {"on_each_member's_sign": {"agree": 8, "disagree": 0}, "on_each_pair's_order": {"agree": 24, "disagree": 0, "too_close_to_tell": 4}, "mean_difference": -0.154, "mean_absolute_difference_as_percent_of_the_mean_size": 12.6, "mean_absolute_difference_in_changes_between_members_as_percent_of_their_mean_size": 23.6}, "DD-PBE0 against r²SCAN": {"on_each_member's_sign": {"agree": 8, "disagree": 0}, "on_each_pair's_order": {"agree": 24, "disagree": 0, "too_close_to_tell": 4}, "mean_difference": -0.527, "mean_absolute_difference_as_percent_of_the_mean_size": 43.1, "mean_absolute_difference_in_changes_between_members_as_percent_of_their_mean_size": 26.6}, "HISS against r²SCAN": {"on_each_member's_sign": {"agree": 8, "disagree": 0}, "on_each_pair's_order": {"agree": 20, "disagree": 0, "too_close_to_tell": 8}, "mean_difference": -0.604, "mean_absolute_difference_as_percent_of_the_mean_size": 49.3, "mean_absolute_difference_in_changes_between_members_as_percent_of_their_mean_size": 55.7}, "HSE06, relaxed against r²SCAN": {"on_each_member's_sign": {"agree": 8, "disagree": 0}, "on_each_pair's_order": {"agree": 23, "disagree": 0, "too_close_to_tell": 5}, "mean_difference": -0.185, "mean_absolute_difference_as_percent_of_the_mean_size": 15.1, "mean_absolute_difference_in_changes_between_members_as_percent_of_their_mean_size": 28.9}}}, {"quantity": "the level (+2/+1) from the conduction edge, in eV", "methods_and_checks": ["Plane-wave PAW DFT in our DFT code, in periodic amorphous cells of about 72 metal atoms that a learned potential quenched and r²SCAN relaxed. r²SCAN found the structures, and the hybrids are single points there. DD-PBE0 has 1/ε∞ of exact exchange, and HISS is a double range-separated hybrid. Each site is an O that was chosen for having the largest share of its cell's highest filled level in r²SCAN. \"HSE06, relaxed\" is no single point, but has each structure converged again in HSE06. At each charge DFT relaxed starting structures about the site. Where a first round of those gave a form of the wanted sort, with an even number of electrons, a learned potential proposed more. The lowest form of that sort was taken, which needn't be the lowest in the cell. Where hops were searched, it then settled, step by step, into any lower minimum that it reaches with its charge kept, either over less than 0.2 eV or, if that minimum is no hop away, by a way no higher than its lowest hop. The film wasn't annealed about it. No atom comes or goes, and charge 0 is the perfect film. At +2 two O are bonded, as a peroxide. The first starts lay within about 3.5 Å of the chosen O, and were followed wherever they relaxed to. At +1 one hole is trapped, within 4.2 Å of the chosen O, and may lie on other atoms. A single hole counts as trapped if two atoms have at least 0.45 of its spin in r²SCAN, by Hirshfeld's moments. r²SCAN tends to spread a hole, and to distort the film too little about it. It may find none where a hybrid would, and the hybrids' single points may bind one too weakly. That, or a missed form, would make the correlation energy U too low. So a hole was also relaxed in HSE06 directly, with the metals pushed back from one O near the defect, and the spin set there. It began from r²SCAN's lowest minimum, or from the form with no hole, and r²SCAN's starts may include its result. In \"HSE06, relaxed\", levels and comparisons between sites take the lower of the two forms, unless that hole went over 4.2 Å away. Where it's over 0.1 eV the lower, those comparisons leave out the other methods' values that involve this charge, as a film's means always do. They leave out those values in every method where HSE06's hole didn't stay at the defect, and r²SCAN's lies over 0.2 eV above one that spread or went elsewhere. A formation energy has the Fermi level at the same method's conduction edge and has Kumagai and Oba's correction for a charge's images. A level (q/q′) is the Fermi level at which those charges' lowest forms tie. Unless they say otherwise, levels are counted from the same method's conduction edge in the perfect cell, with its atoms at rest, so a positive one is in the band. The valence edge is that cell's highest filled level, and a level under it means that the holes would rather be in the band. Two charges' forms may lie at different places, and what is calculated from both then includes the energy of that move. A site that has no such form, as one that traps nothing, has no value. At 30 sites of ten such defects in three compositions, r²SCAN's search was repeated with up to twice the starts and other random shakes. Of their 55 forms, 51 kept their energy within 0.05 eV. The other four differed by 0.3 to 0.5 eV (20 to 35% of r²SCAN's mean gap), two each way, so a search can miss a lower form. In cells four times as large, relaxed again in r²SCAN at the lower cutoff and with no new search, 55 formation energies moved by 0.13 eV, and 39 levels by 0.12 (root mean squares; both about 9% of that gap). Those of charged added O, of two holes and of two trapped electrons moved by up to 0.5. One lone hole spread further there. At the same structures, 16 r²SCAN levels differed in VASP by 0.04 eV, and 47 formation energies by 0.08 (root mean squares; 3 and 6% of that gap). From each method's conduction edge, 27 two-electron levels of added O, and of N, F or Cl in an O's place, lay on average 0.60 eV higher in r²SCAN than in the RPA with G₀W₀'s edge, and 0.42 higher in HSE06 (20 and 14% of G₀W₀'s gap). DD-PBE0's and HISS's differed from the RPA's by 2 and 4% of it (root mean squares). No energy or level of this defect in an amorphous film was compared with a measurement, so those and their trends with composition are unchecked. We found no sound measured energy of a peroxide of In, Ga or Zn. In crystals, the enthalpies of making Li₂O₂, SrO₂ and BaO₂ from their metals' oxides and O₂ were compared with measured ones, at 298 K and with r²SCAN's harmonic modes. HSE06's were too high by 0.29 eV for each added O (a root mean square; 49% of their size), which misses our bar of 0.2 eV, DD-PBE0's by 49%, HISS's by 41% and r²SCAN's by 27%. HSE06's changes between metals were off by 17% of the measured changes, within our bar of 50%. In crystalline β-Ga₂O₃ a spin resonance is put down to a hole that traps itself on one O, though that is disputed. r²SCAN's search found none there, which is a miss. HSE06's direct relaxation was added after that, and so doesn't count, but traps one, with its level 0.14 eV (3% of the gap) over the valence edge. HSE06's gap of amorphous InGaZnO₄ is 21% under measured ones, and DD-PBE0's and HISS's are 8 to 9% over."], "members": [{"member": "cell 1, site 128", "r²SCAN": -0.98, "HSE06": -0.95, "DD-PBE0": -1.32, "HISS": -1.38, "HSE06, relaxed": -0.99}, {"member": "cell 2, site 144", "r²SCAN": -1.24, "HSE06": -1.17, "DD-PBE0": -1.54, "HISS": -1.64, "HSE06, relaxed": -1.22}, {"member": "cell 3, site 75", "r²SCAN": -1.34, "HSE06": -1.23, "DD-PBE0": -1.59, "HISS": -1.59, "HSE06, relaxed": -1.29}, {"member": "cell 4, site 138", "note": "Its defect led to a lower form of the cell.", "r²SCAN": -0.56, "HSE06": -0.51, "DD-PBE0": -0.87, "HISS": -0.86, "HSE06, relaxed": -0.53}, {"member": "cell 5, site 95", "r²SCAN": -1.56, "HSE06": -1.26, "DD-PBE0": -1.59, "HISS": -1.45, "HSE06, relaxed": -1.38}, {"member": "cell 6, site 127", "r²SCAN": -1.16, "HSE06": -1.1, "DD-PBE0": -1.47, "HISS": -1.51, "HSE06, relaxed": -1.13}, {"member": "cell 7, site 136", "r²SCAN": -1.27, "HSE06": -1.19, "DD-PBE0": -1.56, "HISS": -1.61, "HSE06, relaxed": -1.23}, {"member": "cell 8, site 155", "HSE06, relaxed": -0.86}], "agreement": {"margin": 0.05, "all methods": {"on_each_member's_sign": {"agree": 7, "disagree": 0}, "on_each_pair's_order": {"agree": 14, "disagree": 4, "too_close_to_tell": 3}}, "r²SCAN against HSE06, relaxed": {"on_each_member's_sign": {"agree": 7, "disagree": 0}, "on_each_pair's_order": {"agree": 20, "disagree": 0, "too_close_to_tell": 1}, "mean_difference": -0.0486, "mean_absolute_difference_as_percent_of_the_mean_size": 4.6, "mean_absolute_difference_in_changes_between_members_as_percent_of_their_mean_size": 19.7}, "HSE06 against HSE06, relaxed": {"on_each_member's_sign": {"agree": 7, "disagree": 0}, "on_each_pair's_order": {"agree": 18, "disagree": 0, "too_close_to_tell": 3}, "mean_difference": 0.0514, "mean_absolute_difference_as_percent_of_the_mean_size": 4.6, "mean_absolute_difference_in_changes_between_members_as_percent_of_their_mean_size": 11.4}, "DD-PBE0 against HSE06, relaxed": {"on_each_member's_sign": {"agree": 7, "disagree": 0}, "on_each_pair's_order": {"agree": 15, "disagree": 0, "too_close_to_tell": 6}, "mean_difference": -0.31, "mean_absolute_difference_as_percent_of_the_mean_size": 27.9, "mean_absolute_difference_in_changes_between_members_as_percent_of_their_mean_size": 14.8}, "HISS against HSE06, relaxed": {"on_each_member's_sign": {"agree": 7, "disagree": 0}, "on_each_pair's_order": {"agree": 14, "disagree": 4, "too_close_to_tell": 3}, "mean_difference": -0.324, "mean_absolute_difference_as_percent_of_the_mean_size": 29.2, "mean_absolute_difference_in_changes_between_members_as_percent_of_their_mean_size": 39.4}}}, {"quantity": "the level (+1/0) from the conduction edge, in eV", "methods_and_checks": ["Plane-wave PAW DFT in our DFT code, in periodic amorphous cells of about 72 metal atoms that a learned potential quenched and r²SCAN relaxed. r²SCAN found the structures, and the hybrids are single points there. DD-PBE0 has 1/ε∞ of exact exchange, and HISS is a double range-separated hybrid. Each site is an O that was chosen for having the largest share of its cell's highest filled level in r²SCAN. \"HSE06, relaxed\" is no single point, but has each structure converged again in HSE06. At each charge DFT relaxed starting structures about the site. Where a first round of those gave a form of the wanted sort, with an even number of electrons, a learned potential proposed more. The lowest form of that sort was taken, which needn't be the lowest in the cell. Where hops were searched, it then settled, step by step, into any lower minimum that it reaches with its charge kept, either over less than 0.2 eV or, if that minimum is no hop away, by a way no higher than its lowest hop. The film wasn't annealed about it. No atom comes or goes, and charge 0 is the perfect film. At +2 two O are bonded, as a peroxide. The first starts lay within about 3.5 Å of the chosen O, and were followed wherever they relaxed to. At +1 one hole is trapped, within 4.2 Å of the chosen O, and may lie on other atoms. A single hole counts as trapped if two atoms have at least 0.45 of its spin in r²SCAN, by Hirshfeld's moments. r²SCAN tends to spread a hole, and to distort the film too little about it. It may find none where a hybrid would, and the hybrids' single points may bind one too weakly. That, or a missed form, would make the correlation energy U too low. So a hole was also relaxed in HSE06 directly, with the metals pushed back from one O near the defect, and the spin set there. It began from r²SCAN's lowest minimum, or from the form with no hole, and r²SCAN's starts may include its result. In \"HSE06, relaxed\", levels and comparisons between sites take the lower of the two forms, unless that hole went over 4.2 Å away. Where it's over 0.1 eV the lower, those comparisons leave out the other methods' values that involve this charge, as a film's means always do. They leave out those values in every method where HSE06's hole didn't stay at the defect, and r²SCAN's lies over 0.2 eV above one that spread or went elsewhere. A formation energy has the Fermi level at the same method's conduction edge and has Kumagai and Oba's correction for a charge's images. A level (q/q′) is the Fermi level at which those charges' lowest forms tie. Unless they say otherwise, levels are counted from the same method's conduction edge in the perfect cell, with its atoms at rest, so a positive one is in the band. The valence edge is that cell's highest filled level, and a level under it means that the holes would rather be in the band. Two charges' forms may lie at different places, and what is calculated from both then includes the energy of that move. A site that has no such form, as one that traps nothing, has no value. At 30 sites of ten such defects in three compositions, r²SCAN's search was repeated with up to twice the starts and other random shakes. Of their 55 forms, 51 kept their energy within 0.05 eV. The other four differed by 0.3 to 0.5 eV (20 to 35% of r²SCAN's mean gap), two each way, so a search can miss a lower form. In cells four times as large, relaxed again in r²SCAN at the lower cutoff and with no new search, 55 formation energies moved by 0.13 eV, and 39 levels by 0.12 (root mean squares; both about 9% of that gap). Those of charged added O, of two holes and of two trapped electrons moved by up to 0.5. One lone hole spread further there. At the same structures, 16 r²SCAN levels differed in VASP by 0.04 eV, and 47 formation energies by 0.08 (root mean squares; 3 and 6% of that gap). From each method's conduction edge, 27 two-electron levels of added O, and of N, F or Cl in an O's place, lay on average 0.60 eV higher in r²SCAN than in the RPA with G₀W₀'s edge, and 0.42 higher in HSE06 (20 and 14% of G₀W₀'s gap). DD-PBE0's and HISS's differed from the RPA's by 2 and 4% of it (root mean squares). No energy or level of this defect in an amorphous film was compared with a measurement, so those and their trends with composition are unchecked. We found no sound measured energy of a peroxide of In, Ga or Zn. In crystals, the enthalpies of making Li₂O₂, SrO₂ and BaO₂ from their metals' oxides and O₂ were compared with measured ones, at 298 K and with r²SCAN's harmonic modes. HSE06's were too high by 0.29 eV for each added O (a root mean square; 49% of their size), which misses our bar of 0.2 eV, DD-PBE0's by 49%, HISS's by 41% and r²SCAN's by 27%. HSE06's changes between metals were off by 17% of the measured changes, within our bar of 50%. In crystalline β-Ga₂O₃ a spin resonance is put down to a hole that traps itself on one O, though that is disputed. r²SCAN's search found none there, which is a miss. HSE06's direct relaxation was added after that, and so doesn't count, but traps one, with its level 0.14 eV (3% of the gap) over the valence edge. HSE06's gap of amorphous InGaZnO₄ is 21% under measured ones, and DD-PBE0's and HISS's are 8 to 9% over."], "members": [{"member": "cell 1, site 128", "r²SCAN": -1.39, "HSE06": -1.8, "DD-PBE0": -2.18, "HISS": -2.26, "HSE06, relaxed": -1.81}, {"member": "cell 2, site 144", "r²SCAN": -1.19, "HSE06": -1.69, "DD-PBE0": -2.08, "HISS": -2.3, "HSE06, relaxed": -1.72}, {"member": "cell 3, site 75", "r²SCAN": -1.31, "HSE06": -1.77, "DD-PBE0": -2.16, "HISS": -2.35, "HSE06, relaxed": -1.8}, {"member": "cell 4, site 138", "note": "Its defect led to a lower form of the cell.", "r²SCAN": -1.48, "HSE06": -1.73, "DD-PBE0": -2.09, "HISS": -2.07, "HSE06, relaxed": -1.75}, {"member": "cell 5, site 95", "r²SCAN": -1.31, "HSE06": -1.9, "DD-PBE0": -2.32, "HISS": -2.54, "HSE06, relaxed": -1.82}, {"member": "cell 6, site 127", "r²SCAN": -1.07, "HSE06": -1.45, "DD-PBE0": -1.84, "HISS": -1.99, "HSE06, relaxed": -1.48}, {"member": "cell 7, site 136", "r²SCAN": -1.53, "HSE06": -1.85, "DD-PBE0": -2.23, "HISS": -2.31, "HSE06, relaxed": -1.87}, {"member": "cell 8, site 155", "HSE06, relaxed": -1.66}], "agreement": {"margin": 0.05, "all methods": {"on_each_member's_sign": {"agree": 7, "disagree": 0}, "on_each_pair's_order": {"agree": 7, "disagree": 7, "too_close_to_tell": 7}}, "r²SCAN against HSE06, relaxed": {"on_each_member's_sign": {"agree": 7, "disagree": 0}, "on_each_pair's_order": {"agree": 12, "disagree": 2, "too_close_to_tell": 7}, "mean_difference": 0.424, "mean_absolute_difference_as_percent_of_the_mean_size": 24.2, "mean_absolute_difference_in_changes_between_members_as_percent_of_their_mean_size": 83.9}, "HSE06 against HSE06, relaxed": {"on_each_member's_sign": {"agree": 7, "disagree": 0}, "on_each_pair's_order": {"agree": 14, "disagree": 0, "too_close_to_tell": 7}, "mean_difference": 0.00857, "mean_absolute_difference_as_percent_of_the_mean_size": 1.8, "mean_absolute_difference_in_changes_between_members_as_percent_of_their_mean_size": 26.6}, "DD-PBE0 against HSE06, relaxed": {"on_each_member's_sign": {"agree": 7, "disagree": 0}, "on_each_pair's_order": {"agree": 14, "disagree": 0, "too_close_to_tell": 7}, "mean_difference": -0.379, "mean_absolute_difference_as_percent_of_the_mean_size": 21.6, "mean_absolute_difference_in_changes_between_members_as_percent_of_their_mean_size": 35.0}, "HISS against HSE06, relaxed": {"on_each_member's_sign": {"agree": 7, "disagree": 0}, "on_each_pair's_order": {"agree": 10, "disagree": 0, "too_close_to_tell": 11}, "mean_difference": -0.51, "mean_absolute_difference_as_percent_of_the_mean_size": 29.1, "mean_absolute_difference_in_changes_between_members_as_percent_of_their_mean_size": 110.5}}}, {"quantity": "the level (+2/0) over the valence edge, in eV", "methods_and_checks": ["Plane-wave PAW DFT in our DFT code, in periodic amorphous cells of about 72 metal atoms that a learned potential quenched and r²SCAN relaxed. r²SCAN found the structures, and the hybrids are single points there. DD-PBE0 has 1/ε∞ of exact exchange, and HISS is a double range-separated hybrid. Each site is an O that was chosen for having the largest share of its cell's highest filled level in r²SCAN. \"HSE06, relaxed\" is no single point, but has each structure converged again in HSE06. At each charge DFT relaxed starting structures about the site. Where a first round of those gave a form of the wanted sort, with an even number of electrons, a learned potential proposed more. The lowest form of that sort was taken, which needn't be the lowest in the cell. Where hops were searched, it then settled, step by step, into any lower minimum that it reaches with its charge kept, either over less than 0.2 eV or, if that minimum is no hop away, by a way no higher than its lowest hop. The film wasn't annealed about it. No atom comes or goes, and charge 0 is the perfect film. At +2 two O are bonded, as a peroxide. The first starts lay within about 3.5 Å of the chosen O, and were followed wherever they relaxed to. At +1 one hole is trapped, within 4.2 Å of the chosen O, and may lie on other atoms. A single hole counts as trapped if two atoms have at least 0.45 of its spin in r²SCAN, by Hirshfeld's moments. r²SCAN tends to spread a hole, and to distort the film too little about it. It may find none where a hybrid would, and the hybrids' single points may bind one too weakly. That, or a missed form, would make the correlation energy U too low. So a hole was also relaxed in HSE06 directly, with the metals pushed back from one O near the defect, and the spin set there. It began from r²SCAN's lowest minimum, or from the form with no hole, and r²SCAN's starts may include its result. In \"HSE06, relaxed\", levels and comparisons between sites take the lower of the two forms, unless that hole went over 4.2 Å away. Where it's over 0.1 eV the lower, those comparisons leave out the other methods' values that involve this charge, as a film's means always do. They leave out those values in every method where HSE06's hole didn't stay at the defect, and r²SCAN's lies over 0.2 eV above one that spread or went elsewhere. A formation energy has the Fermi level at the same method's conduction edge and has Kumagai and Oba's correction for a charge's images. A level (q/q′) is the Fermi level at which those charges' lowest forms tie. Unless they say otherwise, levels are counted from the same method's conduction edge in the perfect cell, with its atoms at rest, so a positive one is in the band. The valence edge is that cell's highest filled level, and a level under it means that the holes would rather be in the band. Two charges' forms may lie at different places, and what is calculated from both then includes the energy of that move. A site that has no such form, as one that traps nothing, has no value. At 30 sites of ten such defects in three compositions, r²SCAN's search was repeated with up to twice the starts and other random shakes. Of their 55 forms, 51 kept their energy within 0.05 eV. The other four differed by 0.3 to 0.5 eV (20 to 35% of r²SCAN's mean gap), two each way, so a search can miss a lower form. In cells four times as large, relaxed again in r²SCAN at the lower cutoff and with no new search, 55 formation energies moved by 0.13 eV, and 39 levels by 0.12 (root mean squares; both about 9% of that gap). Those of charged added O, of two holes and of two trapped electrons moved by up to 0.5. One lone hole spread further there. At the same structures, 16 r²SCAN levels differed in VASP by 0.04 eV, and 47 formation energies by 0.08 (root mean squares; 3 and 6% of that gap). From each method's conduction edge, 27 two-electron levels of added O, and of N, F or Cl in an O's place, lay on average 0.60 eV higher in r²SCAN than in the RPA with G₀W₀'s edge, and 0.42 higher in HSE06 (20 and 14% of G₀W₀'s gap). DD-PBE0's and HISS's differed from the RPA's by 2 and 4% of it (root mean squares). No energy or level of this defect in an amorphous film was compared with a measurement, so those and their trends with composition are unchecked. We found no sound measured energy of a peroxide of In, Ga or Zn. In crystals, the enthalpies of making Li₂O₂, SrO₂ and BaO₂ from their metals' oxides and O₂ were compared with measured ones, at 298 K and with r²SCAN's harmonic modes. HSE06's were too high by 0.29 eV for each added O (a root mean square; 49% of their size), which misses our bar of 0.2 eV, DD-PBE0's by 49%, HISS's by 41% and r²SCAN's by 27%. HSE06's changes between metals were off by 17% of the measured changes, within our bar of 50%. In crystalline β-Ga₂O₃ a spin resonance is put down to a hole that traps itself on one O, though that is disputed. r²SCAN's search found none there, which is a miss. HSE06's direct relaxation was added after that, and so doesn't count, but traps one, with its level 0.14 eV (3% of the gap) over the valence edge. HSE06's gap of amorphous InGaZnO₄ is 21% under measured ones, and DD-PBE0's and HISS's are 8 to 9% over."], "members": [{"member": "cell 1, site 128", "r²SCAN": 0.2, "HSE06": 1.08, "DD-PBE0": 1.56, "HISS": 1.55, "HSE06, relaxed": 1.12}, {"member": "cell 2, site 144", "r²SCAN": 0.03, "HSE06": 0.87, "DD-PBE0": 1.35, "HISS": 1.26, "HSE06, relaxed": 0.96}, {"member": "cell 3, site 75", "r²SCAN": 0.0, "HSE06": 0.89, "DD-PBE0": 1.37, "HISS": 1.39, "HSE06, relaxed": 0.91}, {"member": "cell 4, site 138", "note": "Its defect led to a lower form of the cell.", "r²SCAN": 0.06, "HSE06": 1.0, "DD-PBE0": 1.49, "HISS": 1.57, "HSE06, relaxed": 1.08}, {"member": "cell 5, site 95", "r²SCAN": -0.18, "HSE06": 0.76, "DD-PBE0": 1.24, "HISS": 1.25, "HSE06, relaxed": 0.8}, {"member": "cell 6, site 127", "r²SCAN": -0.08, "HSE06": 0.84, "DD-PBE0": 1.32, "HISS": 1.3, "HSE06, relaxed": 0.88}, {"member": "cell 7, site 136", "r²SCAN": -0.05, "HSE06": 0.95, "DD-PBE0": 1.43, "HISS": 1.43, "HSE06, relaxed": 0.96}, {"member": "cell 8, site 155", "r²SCAN": 0.09, "HSE06": 1.02, "DD-PBE0": 1.5, "HISS": 1.46, "HSE06, relaxed": 1.07}], "agreement": {"margin": 0.05, "all methods": {"on_each_member's_sign": {"agree": 3, "disagree": 2, "too_close_to_tell": 3}, "on_each_pair's_order": {"agree": 14, "disagree": 1, "too_close_to_tell": 13}}, "HSE06 against r²SCAN": {"on_each_member's_sign": {"agree": 3, "disagree": 2, "too_close_to_tell": 3}, "on_each_pair's_order": {"agree": 19, "disagree": 1, "too_close_to_tell": 8}, "mean_difference": 0.917, "mean_absolute_difference_as_percent_of_the_mean_size": 1063.8, "mean_absolute_difference_in_changes_between_members_as_percent_of_their_mean_size": 40.8}, "DD-PBE0 against r²SCAN": {"on_each_member's_sign": {"agree": 3, "disagree": 2, "too_close_to_tell": 3}, "on_each_pair's_order": {"agree": 20, "disagree": 1, "too_close_to_tell": 7}, "mean_difference": 1.4, "mean_absolute_difference_as_percent_of_the_mean_size": 1621.7, "mean_absolute_difference_in_changes_between_members_as_percent_of_their_mean_size": 42.1}, "HISS against r²SCAN": {"on_each_member's_sign": {"agree": 3, "disagree": 2, "too_close_to_tell": 3}, "on_each_pair's_order": {"agree": 17, "disagree": 1, "too_close_to_tell": 10}, "mean_difference": 1.39, "mean_absolute_difference_as_percent_of_the_mean_size": 1614.5, "mean_absolute_difference_in_changes_between_members_as_percent_of_their_mean_size": 72.4}, "HSE06, relaxed against r²SCAN": {"on_each_member's_sign": {"agree": 3, "disagree": 2, "too_close_to_tell": 3}, "on_each_pair's_order": {"agree": 19, "disagree": 0, "too_close_to_tell": 9}, "mean_difference": 0.964, "mean_absolute_difference_as_percent_of_the_mean_size": 1117.4, "mean_absolute_difference_in_changes_between_members_as_percent_of_their_mean_size": 35.9}}}, {"quantity": "the level (+2/+1) over the valence edge, in eV", "methods_and_checks": ["Plane-wave PAW DFT in our DFT code, in periodic amorphous cells of about 72 metal atoms that a learned potential quenched and r²SCAN relaxed. r²SCAN found the structures, and the hybrids are single points there. DD-PBE0 has 1/ε∞ of exact exchange, and HISS is a double range-separated hybrid. Each site is an O that was chosen for having the largest share of its cell's highest filled level in r²SCAN. \"HSE06, relaxed\" is no single point, but has each structure converged again in HSE06. At each charge DFT relaxed starting structures about the site. Where a first round of those gave a form of the wanted sort, with an even number of electrons, a learned potential proposed more. The lowest form of that sort was taken, which needn't be the lowest in the cell. Where hops were searched, it then settled, step by step, into any lower minimum that it reaches with its charge kept, either over less than 0.2 eV or, if that minimum is no hop away, by a way no higher than its lowest hop. The film wasn't annealed about it. No atom comes or goes, and charge 0 is the perfect film. At +2 two O are bonded, as a peroxide. The first starts lay within about 3.5 Å of the chosen O, and were followed wherever they relaxed to. At +1 one hole is trapped, within 4.2 Å of the chosen O, and may lie on other atoms. A single hole counts as trapped if two atoms have at least 0.45 of its spin in r²SCAN, by Hirshfeld's moments. r²SCAN tends to spread a hole, and to distort the film too little about it. It may find none where a hybrid would, and the hybrids' single points may bind one too weakly. That, or a missed form, would make the correlation energy U too low. So a hole was also relaxed in HSE06 directly, with the metals pushed back from one O near the defect, and the spin set there. It began from r²SCAN's lowest minimum, or from the form with no hole, and r²SCAN's starts may include its result. In \"HSE06, relaxed\", levels and comparisons between sites take the lower of the two forms, unless that hole went over 4.2 Å away. Where it's over 0.1 eV the lower, those comparisons leave out the other methods' values that involve this charge, as a film's means always do. They leave out those values in every method where HSE06's hole didn't stay at the defect, and r²SCAN's lies over 0.2 eV above one that spread or went elsewhere. A formation energy has the Fermi level at the same method's conduction edge and has Kumagai and Oba's correction for a charge's images. A level (q/q′) is the Fermi level at which those charges' lowest forms tie. Unless they say otherwise, levels are counted from the same method's conduction edge in the perfect cell, with its atoms at rest, so a positive one is in the band. The valence edge is that cell's highest filled level, and a level under it means that the holes would rather be in the band. Two charges' forms may lie at different places, and what is calculated from both then includes the energy of that move. A site that has no such form, as one that traps nothing, has no value. At 30 sites of ten such defects in three compositions, r²SCAN's search was repeated with up to twice the starts and other random shakes. Of their 55 forms, 51 kept their energy within 0.05 eV. The other four differed by 0.3 to 0.5 eV (20 to 35% of r²SCAN's mean gap), two each way, so a search can miss a lower form. In cells four times as large, relaxed again in r²SCAN at the lower cutoff and with no new search, 55 formation energies moved by 0.13 eV, and 39 levels by 0.12 (root mean squares; both about 9% of that gap). Those of charged added O, of two holes and of two trapped electrons moved by up to 0.5. One lone hole spread further there. At the same structures, 16 r²SCAN levels differed in VASP by 0.04 eV, and 47 formation energies by 0.08 (root mean squares; 3 and 6% of that gap). From each method's conduction edge, 27 two-electron levels of added O, and of N, F or Cl in an O's place, lay on average 0.60 eV higher in r²SCAN than in the RPA with G₀W₀'s edge, and 0.42 higher in HSE06 (20 and 14% of G₀W₀'s gap). DD-PBE0's and HISS's differed from the RPA's by 2 and 4% of it (root mean squares). No energy or level of this defect in an amorphous film was compared with a measurement, so those and their trends with composition are unchecked. We found no sound measured energy of a peroxide of In, Ga or Zn. In crystals, the enthalpies of making Li₂O₂, SrO₂ and BaO₂ from their metals' oxides and O₂ were compared with measured ones, at 298 K and with r²SCAN's harmonic modes. HSE06's were too high by 0.29 eV for each added O (a root mean square; 49% of their size), which misses our bar of 0.2 eV, DD-PBE0's by 49%, HISS's by 41% and r²SCAN's by 27%. HSE06's changes between metals were off by 17% of the measured changes, within our bar of 50%. In crystalline β-Ga₂O₃ a spin resonance is put down to a hole that traps itself on one O, though that is disputed. r²SCAN's search found none there, which is a miss. HSE06's direct relaxation was added after that, and so doesn't count, but traps one, with its level 0.14 eV (3% of the gap) over the valence edge. HSE06's gap of amorphous InGaZnO₄ is 21% under measured ones, and DD-PBE0's and HISS's are 8 to 9% over."], "members": [{"member": "cell 1, site 128", "r²SCAN": 0.4, "HSE06": 1.51, "DD-PBE0": 1.99, "HISS": 1.99, "HSE06, relaxed": 1.53}, {"member": "cell 2, site 144", "r²SCAN": 0.0, "HSE06": 1.13, "DD-PBE0": 1.62, "HISS": 1.6, "HSE06, relaxed": 1.21}, {"member": "cell 3, site 75", "r²SCAN": -0.02, "HSE06": 1.16, "DD-PBE0": 1.66, "HISS": 1.77, "HSE06, relaxed": 1.17}, {"member": "cell 4, site 138", "note": "Its defect led to a lower form of the cell.", "r²SCAN": 0.52, "HSE06": 1.61, "DD-PBE0": 2.1, "HISS": 2.18, "HSE06, relaxed": 1.69}, {"member": "cell 5, site 95", "r²SCAN": -0.3, "HSE06": 1.09, "DD-PBE0": 1.61, "HISS": 1.8, "HSE06, relaxed": 1.02}, {"member": "cell 6, site 127", "r²SCAN": -0.12, "HSE06": 1.02, "DD-PBE0": 1.51, "HISS": 1.54, "HSE06, relaxed": 1.06}, {"member": "cell 7, site 136", "r²SCAN": 0.08, "HSE06": 1.28, "DD-PBE0": 1.77, "HISS": 1.78, "HSE06, relaxed": 1.28}, {"member": "cell 8, site 155", "HSE06, relaxed": 1.47}], "agreement": {"margin": 0.05, "all methods": {"on_each_member's_sign": {"agree": 3, "disagree": 2, "too_close_to_tell": 2}, "on_each_pair's_order": {"agree": 15, "disagree": 2, "too_close_to_tell": 4}}, "r²SCAN against HSE06, relaxed": {"on_each_member's_sign": {"agree": 3, "disagree": 2, "too_close_to_tell": 2}, "on_each_pair's_order": {"agree": 19, "disagree": 0, "too_close_to_tell": 2}, "mean_difference": -1.2, "mean_absolute_difference_as_percent_of_the_mean_size": 93.8, "mean_absolute_difference_in_changes_between_members_as_percent_of_their_mean_size": 21.9}, "HSE06 against HSE06, relaxed": {"on_each_member's_sign": {"agree": 7, "disagree": 0}, "on_each_pair's_order": {"agree": 18, "disagree": 0, "too_close_to_tell": 3}, "mean_difference": -0.0229, "mean_absolute_difference_as_percent_of_the_mean_size": 3.3, "mean_absolute_difference_in_changes_between_members_as_percent_of_their_mean_size": 20.9}, "DD-PBE0 against HSE06, relaxed": {"on_each_member's_sign": {"agree": 7, "disagree": 0}, "on_each_pair's_order": {"agree": 17, "disagree": 0, "too_close_to_tell": 4}, "mean_difference": 0.471, "mean_absolute_difference_as_percent_of_the_mean_size": 36.8, "mean_absolute_difference_in_changes_between_members_as_percent_of_their_mean_size": 24.2}, "HISS against HSE06, relaxed": {"on_each_member's_sign": {"agree": 7, "disagree": 0}, "on_each_pair's_order": {"agree": 15, "disagree": 1, "too_close_to_tell": 5}, "mean_difference": 0.529, "mean_absolute_difference_as_percent_of_the_mean_size": 41.3, "mean_absolute_difference_in_changes_between_members_as_percent_of_their_mean_size": 48.0}}}, {"quantity": "the level (+1/0) over the valence edge, in eV", "methods_and_checks": ["Plane-wave PAW DFT in our DFT code, in periodic amorphous cells of about 72 metal atoms that a learned potential quenched and r²SCAN relaxed. r²SCAN found the structures, and the hybrids are single points there. DD-PBE0 has 1/ε∞ of exact exchange, and HISS is a double range-separated hybrid. Each site is an O that was chosen for having the largest share of its cell's highest filled level in r²SCAN. \"HSE06, relaxed\" is no single point, but has each structure converged again in HSE06. At each charge DFT relaxed starting structures about the site. Where a first round of those gave a form of the wanted sort, with an even number of electrons, a learned potential proposed more. The lowest form of that sort was taken, which needn't be the lowest in the cell. Where hops were searched, it then settled, step by step, into any lower minimum that it reaches with its charge kept, either over less than 0.2 eV or, if that minimum is no hop away, by a way no higher than its lowest hop. The film wasn't annealed about it. No atom comes or goes, and charge 0 is the perfect film. At +2 two O are bonded, as a peroxide. The first starts lay within about 3.5 Å of the chosen O, and were followed wherever they relaxed to. At +1 one hole is trapped, within 4.2 Å of the chosen O, and may lie on other atoms. A single hole counts as trapped if two atoms have at least 0.45 of its spin in r²SCAN, by Hirshfeld's moments. r²SCAN tends to spread a hole, and to distort the film too little about it. It may find none where a hybrid would, and the hybrids' single points may bind one too weakly. That, or a missed form, would make the correlation energy U too low. So a hole was also relaxed in HSE06 directly, with the metals pushed back from one O near the defect, and the spin set there. It began from r²SCAN's lowest minimum, or from the form with no hole, and r²SCAN's starts may include its result. In \"HSE06, relaxed\", levels and comparisons between sites take the lower of the two forms, unless that hole went over 4.2 Å away. Where it's over 0.1 eV the lower, those comparisons leave out the other methods' values that involve this charge, as a film's means always do. They leave out those values in every method where HSE06's hole didn't stay at the defect, and r²SCAN's lies over 0.2 eV above one that spread or went elsewhere. A formation energy has the Fermi level at the same method's conduction edge and has Kumagai and Oba's correction for a charge's images. A level (q/q′) is the Fermi level at which those charges' lowest forms tie. Unless they say otherwise, levels are counted from the same method's conduction edge in the perfect cell, with its atoms at rest, so a positive one is in the band. The valence edge is that cell's highest filled level, and a level under it means that the holes would rather be in the band. Two charges' forms may lie at different places, and what is calculated from both then includes the energy of that move. A site that has no such form, as one that traps nothing, has no value. At 30 sites of ten such defects in three compositions, r²SCAN's search was repeated with up to twice the starts and other random shakes. Of their 55 forms, 51 kept their energy within 0.05 eV. The other four differed by 0.3 to 0.5 eV (20 to 35% of r²SCAN's mean gap), two each way, so a search can miss a lower form. In cells four times as large, relaxed again in r²SCAN at the lower cutoff and with no new search, 55 formation energies moved by 0.13 eV, and 39 levels by 0.12 (root mean squares; both about 9% of that gap). Those of charged added O, of two holes and of two trapped electrons moved by up to 0.5. One lone hole spread further there. At the same structures, 16 r²SCAN levels differed in VASP by 0.04 eV, and 47 formation energies by 0.08 (root mean squares; 3 and 6% of that gap). From each method's conduction edge, 27 two-electron levels of added O, and of N, F or Cl in an O's place, lay on average 0.60 eV higher in r²SCAN than in the RPA with G₀W₀'s edge, and 0.42 higher in HSE06 (20 and 14% of G₀W₀'s gap). DD-PBE0's and HISS's differed from the RPA's by 2 and 4% of it (root mean squares). No energy or level of this defect in an amorphous film was compared with a measurement, so those and their trends with composition are unchecked. We found no sound measured energy of a peroxide of In, Ga or Zn. In crystals, the enthalpies of making Li₂O₂, SrO₂ and BaO₂ from their metals' oxides and O₂ were compared with measured ones, at 298 K and with r²SCAN's harmonic modes. HSE06's were too high by 0.29 eV for each added O (a root mean square; 49% of their size), which misses our bar of 0.2 eV, DD-PBE0's by 49%, HISS's by 41% and r²SCAN's by 27%. HSE06's changes between metals were off by 17% of the measured changes, within our bar of 50%. In crystalline β-Ga₂O₃ a spin resonance is put down to a hole that traps itself on one O, though that is disputed. r²SCAN's search found none there, which is a miss. HSE06's direct relaxation was added after that, and so doesn't count, but traps one, with its level 0.14 eV (3% of the gap) over the valence edge. HSE06's gap of amorphous InGaZnO₄ is 21% under measured ones, and DD-PBE0's and HISS's are 8 to 9% over."], "members": [{"member": "cell 1, site 128", "r²SCAN": 0.0, "HSE06": 0.66, "DD-PBE0": 1.13, "HISS": 1.11, "HSE06, relaxed": 0.71}, {"member": "cell 2, site 144", "r²SCAN": 0.06, "HSE06": 0.62, "DD-PBE0": 1.07, "HISS": 0.93, "HSE06, relaxed": 0.7}, {"member": "cell 3, site 75", "r²SCAN": 0.01, "HSE06": 0.62, "DD-PBE0": 1.09, "HISS": 1.01, "HSE06, relaxed": 0.66}, {"member": "cell 4, site 138", "note": "Its defect led to a lower form of the cell.", "r²SCAN": -0.4, "HSE06": 0.39, "DD-PBE0": 0.88, "HISS": 0.97, "HSE06, relaxed": 0.47}, {"member": "cell 5, site 95", "r²SCAN": -0.06, "HSE06": 0.44, "DD-PBE0": 0.88, "HISS": 0.71, "HSE06, relaxed": 0.57}, {"member": "cell 6, site 127", "r²SCAN": -0.03, "HSE06": 0.66, "DD-PBE0": 1.13, "HISS": 1.05, "HSE06, relaxed": 0.71}, {"member": "cell 7, site 136", "r²SCAN": -0.18, "HSE06": 0.62, "DD-PBE0": 1.1, "HISS": 1.08, "HSE06, relaxed": 0.64}, {"member": "cell 8, site 155", "HSE06, relaxed": 0.67}], "agreement": {"margin": 0.05, "all methods": {"on_each_member's_sign": {"agree": 1, "disagree": 3, "too_close_to_tell": 3}, "on_each_pair's_order": {"agree": 6, "disagree": 6, "too_close_to_tell": 9}}, "r²SCAN against HSE06, relaxed": {"on_each_member's_sign": {"agree": 1, "disagree": 3, "too_close_to_tell": 3}, "on_each_pair's_order": {"agree": 12, "disagree": 1, "too_close_to_tell": 8}, "mean_difference": -0.723, "mean_absolute_difference_as_percent_of_the_mean_size": 113.5, "mean_absolute_difference_in_changes_between_members_as_percent_of_their_mean_size": 110.4}, "HSE06 against HSE06, relaxed": {"on_each_member's_sign": {"agree": 7, "disagree": 0}, "on_each_pair's_order": {"agree": 10, "disagree": 0, "too_close_to_tell": 11}, "mean_difference": -0.0643, "mean_absolute_difference_as_percent_of_the_mean_size": 10.1, "mean_absolute_difference_in_changes_between_members_as_percent_of_their_mean_size": 41.5}, "DD-PBE0 against HSE06, relaxed": {"on_each_member's_sign": {"agree": 7, "disagree": 0}, "on_each_pair's_order": {"agree": 10, "disagree": 0, "too_close_to_tell": 11}, "mean_difference": 0.403, "mean_absolute_difference_as_percent_of_the_mean_size": 63.2, "mean_absolute_difference_in_changes_between_members_as_percent_of_their_mean_size": 54.7}, "HISS against HSE06, relaxed": {"on_each_member's_sign": {"agree": 7, "disagree": 0}, "on_each_pair's_order": {"agree": 8, "disagree": 2, "too_close_to_tell": 11}, "mean_difference": 0.343, "mean_absolute_difference_as_percent_of_the_mean_size": 53.8, "mean_absolute_difference_in_changes_between_members_as_percent_of_their_mean_size": 147.2}}}, {"quantity": "the correlation energy U, which is the second electron's level less the first's, in eV", "methods_and_checks": ["Plane-wave PAW DFT in our DFT code, in periodic amorphous cells of about 72 metal atoms that a learned potential quenched and r²SCAN relaxed. r²SCAN found the structures, and the hybrids are single points there. DD-PBE0 has 1/ε∞ of exact exchange, and HISS is a double range-separated hybrid. Each site is an O that was chosen for having the largest share of its cell's highest filled level in r²SCAN. \"HSE06, relaxed\" is no single point, but has each structure converged again in HSE06. At each charge DFT relaxed starting structures about the site. Where a first round of those gave a form of the wanted sort, with an even number of electrons, a learned potential proposed more. The lowest form of that sort was taken, which needn't be the lowest in the cell. Where hops were searched, it then settled, step by step, into any lower minimum that it reaches with its charge kept, either over less than 0.2 eV or, if that minimum is no hop away, by a way no higher than its lowest hop. The film wasn't annealed about it. No atom comes or goes, and charge 0 is the perfect film. At +2 two O are bonded, as a peroxide. The first starts lay within about 3.5 Å of the chosen O, and were followed wherever they relaxed to. At +1 one hole is trapped, within 4.2 Å of the chosen O, and may lie on other atoms. A single hole counts as trapped if two atoms have at least 0.45 of its spin in r²SCAN, by Hirshfeld's moments. r²SCAN tends to spread a hole, and to distort the film too little about it. It may find none where a hybrid would, and the hybrids' single points may bind one too weakly. That, or a missed form, would make the correlation energy U too low. So a hole was also relaxed in HSE06 directly, with the metals pushed back from one O near the defect, and the spin set there. It began from r²SCAN's lowest minimum, or from the form with no hole, and r²SCAN's starts may include its result. In \"HSE06, relaxed\", levels and comparisons between sites take the lower of the two forms, unless that hole went over 4.2 Å away. Where it's over 0.1 eV the lower, those comparisons leave out the other methods' values that involve this charge, as a film's means always do. They leave out those values in every method where HSE06's hole didn't stay at the defect, and r²SCAN's lies over 0.2 eV above one that spread or went elsewhere. A formation energy has the Fermi level at the same method's conduction edge and has Kumagai and Oba's correction for a charge's images. A level (q/q′) is the Fermi level at which those charges' lowest forms tie. Unless they say otherwise, levels are counted from the same method's conduction edge in the perfect cell, with its atoms at rest, so a positive one is in the band. The valence edge is that cell's highest filled level, and a level under it means that the holes would rather be in the band. Two charges' forms may lie at different places, and what is calculated from both then includes the energy of that move. A site that has no such form, as one that traps nothing, has no value. At 30 sites of ten such defects in three compositions, r²SCAN's search was repeated with up to twice the starts and other random shakes. Of their 55 forms, 51 kept their energy within 0.05 eV. The other four differed by 0.3 to 0.5 eV (20 to 35% of r²SCAN's mean gap), two each way, so a search can miss a lower form. In cells four times as large, relaxed again in r²SCAN at the lower cutoff and with no new search, 55 formation energies moved by 0.13 eV, and 39 levels by 0.12 (root mean squares; both about 9% of that gap). Those of charged added O, of two holes and of two trapped electrons moved by up to 0.5. One lone hole spread further there. At the same structures, 16 r²SCAN levels differed in VASP by 0.04 eV, and 47 formation energies by 0.08 (root mean squares; 3 and 6% of that gap). From each method's conduction edge, 27 two-electron levels of added O, and of N, F or Cl in an O's place, lay on average 0.60 eV higher in r²SCAN than in the RPA with G₀W₀'s edge, and 0.42 higher in HSE06 (20 and 14% of G₀W₀'s gap). DD-PBE0's and HISS's differed from the RPA's by 2 and 4% of it (root mean squares). No energy or level of this defect in an amorphous film was compared with a measurement, so those and their trends with composition are unchecked. We found no sound measured energy of a peroxide of In, Ga or Zn. In crystals, the enthalpies of making Li₂O₂, SrO₂ and BaO₂ from their metals' oxides and O₂ were compared with measured ones, at 298 K and with r²SCAN's harmonic modes. HSE06's were too high by 0.29 eV for each added O (a root mean square; 49% of their size), which misses our bar of 0.2 eV, DD-PBE0's by 49%, HISS's by 41% and r²SCAN's by 27%. HSE06's changes between metals were off by 17% of the measured changes, within our bar of 50%. In crystalline β-Ga₂O₃ a spin resonance is put down to a hole that traps itself on one O, though that is disputed. r²SCAN's search found none there, which is a miss. HSE06's direct relaxation was added after that, and so doesn't count, but traps one, with its level 0.14 eV (3% of the gap) over the valence edge. HSE06's gap of amorphous InGaZnO₄ is 21% under measured ones, and DD-PBE0's and HISS's are 8 to 9% over."], "members": [{"member": "cell 1, site 128", "r²SCAN": -0.4, "HSE06": -0.85, "DD-PBE0": -0.86, "HISS": -0.88, "HSE06, relaxed": -0.82}, {"member": "cell 2, site 144", "r²SCAN": 0.06, "HSE06": -0.51, "DD-PBE0": -0.54, "HISS": -0.66, "HSE06, relaxed": -0.5}, {"member": "cell 3, site 75", "r²SCAN": 0.03, "HSE06": -0.54, "DD-PBE0": -0.57, "HISS": -0.76, "HSE06, relaxed": -0.51}, {"member": "cell 4, site 138", "note": "Its defect led to a lower form of the cell.", "r²SCAN": -0.93, "HSE06": -1.22, "DD-PBE0": -1.22, "HISS": -1.21, "HSE06, relaxed": -1.22}, {"member": "cell 5, site 95", "r²SCAN": 0.25, "HSE06": -0.65, "DD-PBE0": -0.73, "HISS": -1.09, "HSE06, relaxed": -0.45}, {"member": "cell 6, site 127", "r²SCAN": 0.09, "HSE06": -0.35, "DD-PBE0": -0.37, "HISS": -0.49, "HSE06, relaxed": -0.35}, {"member": "cell 7, site 136", "r²SCAN": -0.26, "HSE06": -0.66, "DD-PBE0": -0.67, "HISS": -0.7, "HSE06, relaxed": -0.64}, {"member": "cell 8, site 155", "HSE06, relaxed": -0.8}], "agreement": {"margin": 0.05, "all methods": {"on_each_member's_sign": {"agree": 3, "disagree": 3, "too_close_to_tell": 1}, "on_each_pair's_order": {"agree": 12, "disagree": 6, "too_close_to_tell": 3}}, "r²SCAN against HSE06, relaxed": {"on_each_member's_sign": {"agree": 3, "disagree": 3, "too_close_to_tell": 1}, "on_each_pair's_order": {"agree": 17, "disagree": 1, "too_close_to_tell": 3}, "mean_difference": 0.476, "mean_absolute_difference_as_percent_of_the_mean_size": 74.2, "mean_absolute_difference_in_changes_between_members_as_percent_of_their_mean_size": 49.0}, "HSE06 against HSE06, relaxed": {"on_each_member's_sign": {"agree": 7, "disagree": 0}, "on_each_pair's_order": {"agree": 17, "disagree": 1, "too_close_to_tell": 3}, "mean_difference": -0.0414, "mean_absolute_difference_as_percent_of_the_mean_size": 6.5, "mean_absolute_difference_in_changes_between_members_as_percent_of_their_mean_size": 19.5}, "DD-PBE0 against HSE06, relaxed": {"on_each_member's_sign": {"agree": 7, "disagree": 0}, "on_each_pair's_order": {"agree": 17, "disagree": 2, "too_close_to_tell": 2}, "mean_difference": -0.0671, "mean_absolute_difference_as_percent_of_the_mean_size": 10.5, "mean_absolute_difference_in_changes_between_members_as_percent_of_their_mean_size": 26.6}, "HISS against HSE06, relaxed": {"on_each_member's_sign": {"agree": 7, "disagree": 0}, "on_each_pair's_order": {"agree": 14, "disagree": 4, "too_close_to_tell": 3}, "mean_difference": -0.186, "mean_absolute_difference_as_percent_of_the_mean_size": 29.4, "mean_absolute_difference_in_changes_between_members_as_percent_of_their_mean_size": 69.6}}}, {"quantity": "the formation energy at charge +2, in eV", "methods_and_checks": ["Plane-wave PAW DFT in our DFT code, in periodic amorphous cells of about 72 metal atoms that a learned potential quenched and r²SCAN relaxed. r²SCAN found the structures, and the hybrids are single points there. DD-PBE0 has 1/ε∞ of exact exchange, and HISS is a double range-separated hybrid. Each site is an O that was chosen for having the largest share of its cell's highest filled level in r²SCAN. \"HSE06, relaxed\" is no single point, but has each structure converged again in HSE06. At each charge DFT relaxed starting structures about the site. Where a first round of those gave a form of the wanted sort, with an even number of electrons, a learned potential proposed more. The lowest form of that sort was taken, which needn't be the lowest in the cell. Where hops were searched, it then settled, step by step, into any lower minimum that it reaches with its charge kept, either over less than 0.2 eV or, if that minimum is no hop away, by a way no higher than its lowest hop. The film wasn't annealed about it. No atom comes or goes, and charge 0 is the perfect film. At +2 two O are bonded, as a peroxide. The first starts lay within about 3.5 Å of the chosen O, and were followed wherever they relaxed to. At +1 one hole is trapped, within 4.2 Å of the chosen O, and may lie on other atoms. A single hole counts as trapped if two atoms have at least 0.45 of its spin in r²SCAN, by Hirshfeld's moments. r²SCAN tends to spread a hole, and to distort the film too little about it. It may find none where a hybrid would, and the hybrids' single points may bind one too weakly. That, or a missed form, would make the correlation energy U too low. So a hole was also relaxed in HSE06 directly, with the metals pushed back from one O near the defect, and the spin set there. It began from r²SCAN's lowest minimum, or from the form with no hole, and r²SCAN's starts may include its result. In \"HSE06, relaxed\", levels and comparisons between sites take the lower of the two forms, unless that hole went over 4.2 Å away. Where it's over 0.1 eV the lower, those comparisons leave out the other methods' values that involve this charge, as a film's means always do. They leave out those values in every method where HSE06's hole didn't stay at the defect, and r²SCAN's lies over 0.2 eV above one that spread or went elsewhere. A formation energy has the Fermi level at the same method's conduction edge and has Kumagai and Oba's correction for a charge's images. A level (q/q′) is the Fermi level at which those charges' lowest forms tie. Unless they say otherwise, levels are counted from the same method's conduction edge in the perfect cell, with its atoms at rest, so a positive one is in the band. The valence edge is that cell's highest filled level, and a level under it means that the holes would rather be in the band. Two charges' forms may lie at different places, and what is calculated from both then includes the energy of that move. A site that has no such form, as one that traps nothing, has no value. At 30 sites of ten such defects in three compositions, r²SCAN's search was repeated with up to twice the starts and other random shakes. Of their 55 forms, 51 kept their energy within 0.05 eV. The other four differed by 0.3 to 0.5 eV (20 to 35% of r²SCAN's mean gap), two each way, so a search can miss a lower form. In cells four times as large, relaxed again in r²SCAN at the lower cutoff and with no new search, 55 formation energies moved by 0.13 eV, and 39 levels by 0.12 (root mean squares; both about 9% of that gap). Those of charged added O, of two holes and of two trapped electrons moved by up to 0.5. One lone hole spread further there. At the same structures, 16 r²SCAN levels differed in VASP by 0.04 eV, and 47 formation energies by 0.08 (root mean squares; 3 and 6% of that gap). From each method's conduction edge, 27 two-electron levels of added O, and of N, F or Cl in an O's place, lay on average 0.60 eV higher in r²SCAN than in the RPA with G₀W₀'s edge, and 0.42 higher in HSE06 (20 and 14% of G₀W₀'s gap). DD-PBE0's and HISS's differed from the RPA's by 2 and 4% of it (root mean squares). No energy or level of this defect in an amorphous film was compared with a measurement, so those and their trends with composition are unchecked. We found no sound measured energy of a peroxide of In, Ga or Zn. In crystals, the enthalpies of making Li₂O₂, SrO₂ and BaO₂ from their metals' oxides and O₂ were compared with measured ones, at 298 K and with r²SCAN's harmonic modes. HSE06's were too high by 0.29 eV for each added O (a root mean square; 49% of their size), which misses our bar of 0.2 eV, DD-PBE0's by 49%, HISS's by 41% and r²SCAN's by 27%. HSE06's changes between metals were off by 17% of the measured changes, within our bar of 50%. In crystalline β-Ga₂O₃ a spin resonance is put down to a hole that traps itself on one O, though that is disputed. r²SCAN's search found none there, which is a miss. HSE06's direct relaxation was added after that, and so doesn't count, but traps one, with its level 0.14 eV (3% of the gap) over the valence edge. HSE06's gap of amorphous InGaZnO₄ is 21% under measured ones, and DD-PBE0's and HISS's are 8 to 9% over."], "members": [{"member": "cell 1, site 128", "r²SCAN": 2.37, "HSE06": 2.75, "DD-PBE0": 3.5, "HISS": 3.64, "HSE06, relaxed": 2.79}, {"member": "cell 2, site 144", "r²SCAN": 2.43, "HSE06": 2.86, "DD-PBE0": 3.62, "HISS": 3.93, "HSE06, relaxed": 2.93}, {"member": "cell 3, site 75", "r²SCAN": 2.65, "HSE06": 3.0, "DD-PBE0": 3.75, "HISS": 3.95, "HSE06, relaxed": 3.1}, {"member": "cell 4, site 138", "note": "Its defect led to a lower form of the cell.", "r²SCAN": 2.04, "HSE06": 2.23, "DD-PBE0": 2.96, "HISS": 2.92, "HSE06, relaxed": 2.28}, {"member": "cell 5, site 95", "r²SCAN": 2.87, "HSE06": 3.16, "DD-PBE0": 3.91, "HISS": 3.99, "HSE06, relaxed": 3.2}, {"member": "cell 6, site 127", "r²SCAN": 2.24, "HSE06": 2.55, "DD-PBE0": 3.3, "HISS": 3.5, "HSE06, relaxed": 2.62}, {"member": "cell 7, site 136", "r²SCAN": 2.8, "HSE06": 3.04, "DD-PBE0": 3.78, "HISS": 3.92, "HSE06, relaxed": 3.1}, {"member": "cell 8, site 155", "r²SCAN": 2.17, "HSE06": 2.46, "DD-PBE0": 3.22, "HISS": 3.4, "HSE06, relaxed": 2.52}], "agreement": {"margin": 0.05, "all methods": {"on_each_member's_sign": {"agree": 8, "disagree": 0}, "on_each_pair's_order": {"agree": 24, "disagree": 0, "too_close_to_tell": 4}}, "HSE06 against r²SCAN": {"on_each_member's_sign": {"agree": 8, "disagree": 0}, "on_each_pair's_order": {"agree": 27, "disagree": 0, "too_close_to_tell": 1}, "mean_difference": 0.31, "mean_absolute_difference_as_percent_of_the_mean_size": 12.7, "mean_absolute_difference_in_changes_between_members_as_percent_of_their_mean_size": 25.2}, "DD-PBE0 against r²SCAN": {"on_each_member's_sign": {"agree": 8, "disagree": 0}, "on_each_pair's_order": {"agree": 27, "disagree": 0, "too_close_to_tell": 1}, "mean_difference": 1.06, "mean_absolute_difference_as_percent_of_the_mean_size": 43.3, "mean_absolute_difference_in_changes_between_members_as_percent_of_their_mean_size": 27.6}, "HISS against r²SCAN": {"on_each_member's_sign": {"agree": 8, "disagree": 0}, "on_each_pair's_order": {"agree": 24, "disagree": 0, "too_close_to_tell": 4}, "mean_difference": 1.21, "mean_absolute_difference_as_percent_of_the_mean_size": 49.5, "mean_absolute_difference_in_changes_between_members_as_percent_of_their_mean_size": 55.8}, "HSE06, relaxed against r²SCAN": {"on_each_member's_sign": {"agree": 8, "disagree": 0}, "on_each_pair's_order": {"agree": 27, "disagree": 0, "too_close_to_tell": 1}, "mean_difference": 0.371, "mean_absolute_difference_as_percent_of_the_mean_size": 15.2, "mean_absolute_difference_in_changes_between_members_as_percent_of_their_mean_size": 28.0}}}, {"quantity": "the formation energy at charge +1, in eV", "methods_and_checks": ["Plane-wave PAW DFT in our DFT code, in periodic amorphous cells of about 72 metal atoms that a learned potential quenched and r²SCAN relaxed. r²SCAN found the structures, and the hybrids are single points there. DD-PBE0 has 1/ε∞ of exact exchange, and HISS is a double range-separated hybrid. Each site is an O that was chosen for having the largest share of its cell's highest filled level in r²SCAN. \"HSE06, relaxed\" is no single point, but has each structure converged again in HSE06. At each charge DFT relaxed starting structures about the site. Where a first round of those gave a form of the wanted sort, with an even number of electrons, a learned potential proposed more. The lowest form of that sort was taken, which needn't be the lowest in the cell. Where hops were searched, it then settled, step by step, into any lower minimum that it reaches with its charge kept, either over less than 0.2 eV or, if that minimum is no hop away, by a way no higher than its lowest hop. The film wasn't annealed about it. No atom comes or goes, and charge 0 is the perfect film. At +2 two O are bonded, as a peroxide. The first starts lay within about 3.5 Å of the chosen O, and were followed wherever they relaxed to. At +1 one hole is trapped, within 4.2 Å of the chosen O, and may lie on other atoms. A single hole counts as trapped if two atoms have at least 0.45 of its spin in r²SCAN, by Hirshfeld's moments. r²SCAN tends to spread a hole, and to distort the film too little about it. It may find none where a hybrid would, and the hybrids' single points may bind one too weakly. That, or a missed form, would make the correlation energy U too low. So a hole was also relaxed in HSE06 directly, with the metals pushed back from one O near the defect, and the spin set there. It began from r²SCAN's lowest minimum, or from the form with no hole, and r²SCAN's starts may include its result. In \"HSE06, relaxed\", levels and comparisons between sites take the lower of the two forms, unless that hole went over 4.2 Å away. Where it's over 0.1 eV the lower, those comparisons leave out the other methods' values that involve this charge, as a film's means always do. They leave out those values in every method where HSE06's hole didn't stay at the defect, and r²SCAN's lies over 0.2 eV above one that spread or went elsewhere. A formation energy has the Fermi level at the same method's conduction edge and has Kumagai and Oba's correction for a charge's images. A level (q/q′) is the Fermi level at which those charges' lowest forms tie. Unless they say otherwise, levels are counted from the same method's conduction edge in the perfect cell, with its atoms at rest, so a positive one is in the band. The valence edge is that cell's highest filled level, and a level under it means that the holes would rather be in the band. Two charges' forms may lie at different places, and what is calculated from both then includes the energy of that move. A site that has no such form, as one that traps nothing, has no value. At 30 sites of ten such defects in three compositions, r²SCAN's search was repeated with up to twice the starts and other random shakes. Of their 55 forms, 51 kept their energy within 0.05 eV. The other four differed by 0.3 to 0.5 eV (20 to 35% of r²SCAN's mean gap), two each way, so a search can miss a lower form. In cells four times as large, relaxed again in r²SCAN at the lower cutoff and with no new search, 55 formation energies moved by 0.13 eV, and 39 levels by 0.12 (root mean squares; both about 9% of that gap). Those of charged added O, of two holes and of two trapped electrons moved by up to 0.5. One lone hole spread further there. At the same structures, 16 r²SCAN levels differed in VASP by 0.04 eV, and 47 formation energies by 0.08 (root mean squares; 3 and 6% of that gap). From each method's conduction edge, 27 two-electron levels of added O, and of N, F or Cl in an O's place, lay on average 0.60 eV higher in r²SCAN than in the RPA with G₀W₀'s edge, and 0.42 higher in HSE06 (20 and 14% of G₀W₀'s gap). DD-PBE0's and HISS's differed from the RPA's by 2 and 4% of it (root mean squares). No energy or level of this defect in an amorphous film was compared with a measurement, so those and their trends with composition are unchecked. We found no sound measured energy of a peroxide of In, Ga or Zn. In crystals, the enthalpies of making Li₂O₂, SrO₂ and BaO₂ from their metals' oxides and O₂ were compared with measured ones, at 298 K and with r²SCAN's harmonic modes. HSE06's were too high by 0.29 eV for each added O (a root mean square; 49% of their size), which misses our bar of 0.2 eV, DD-PBE0's by 49%, HISS's by 41% and r²SCAN's by 27%. HSE06's changes between metals were off by 17% of the measured changes, within our bar of 50%. In crystalline β-Ga₂O₃ a spin resonance is put down to a hole that traps itself on one O, though that is disputed. r²SCAN's search found none there, which is a miss. HSE06's direct relaxation was added after that, and so doesn't count, but traps one, with its level 0.14 eV (3% of the gap) over the valence edge. HSE06's gap of amorphous InGaZnO₄ is 21% under measured ones, and DD-PBE0's and HISS's are 8 to 9% over."], "members": [{"member": "cell 1, site 128", "r²SCAN": 1.39, "HSE06": 1.8, "DD-PBE0": 2.18, "HISS": 2.26, "HSE06, relaxed": 1.81}, {"member": "cell 2, site 144", "r²SCAN": 1.19, "HSE06": 1.69, "DD-PBE0": 2.08, "HISS": 2.3, "HSE06, relaxed": 1.72}, {"member": "cell 3, site 75", "r²SCAN": 1.31, "HSE06": 1.77, "DD-PBE0": 2.16, "HISS": 2.35, "HSE06, relaxed": 1.8}, {"member": "cell 4, site 138", "note": "Its defect led to a lower form of the cell.", "r²SCAN": 1.48, "HSE06": 1.73, "DD-PBE0": 2.09, "HISS": 2.07, "HSE06, relaxed": 1.75}, {"member": "cell 5, site 95", "r²SCAN": 1.31, "HSE06": 1.9, "DD-PBE0": 2.32, "HISS": 2.54, "HSE06, relaxed": 1.82}, {"member": "cell 6, site 127", "r²SCAN": 1.07, "HSE06": 1.45, "DD-PBE0": 1.84, "HISS": 1.99, "HSE06, relaxed": 1.48}, {"member": "cell 7, site 136", "r²SCAN": 1.53, "HSE06": 1.85, "DD-PBE0": 2.23, "HISS": 2.31, "HSE06, relaxed": 1.87}, {"member": "cell 8, site 155", "HSE06, relaxed": 1.66}], "agreement": {"margin": 0.05, "all methods": {"on_each_member's_sign": {"agree": 7, "disagree": 0}, "on_each_pair's_order": {"agree": 7, "disagree": 7, "too_close_to_tell": 7}}, "r²SCAN against HSE06, relaxed": {"on_each_member's_sign": {"agree": 7, "disagree": 0}, "on_each_pair's_order": {"agree": 12, "disagree": 2, "too_close_to_tell": 7}, "mean_difference": -0.424, "mean_absolute_difference_as_percent_of_the_mean_size": 24.2, "mean_absolute_difference_in_changes_between_members_as_percent_of_their_mean_size": 83.9}, "HSE06 against HSE06, relaxed": {"on_each_member's_sign": {"agree": 7, "disagree": 0}, "on_each_pair's_order": {"agree": 14, "disagree": 0, "too_close_to_tell": 7}, "mean_difference": -0.00857, "mean_absolute_difference_as_percent_of_the_mean_size": 1.8, "mean_absolute_difference_in_changes_between_members_as_percent_of_their_mean_size": 26.6}, "DD-PBE0 against HSE06, relaxed": {"on_each_member's_sign": {"agree": 7, "disagree": 0}, "on_each_pair's_order": {"agree": 14, "disagree": 0, "too_close_to_tell": 7}, "mean_difference": 0.379, "mean_absolute_difference_as_percent_of_the_mean_size": 21.6, "mean_absolute_difference_in_changes_between_members_as_percent_of_their_mean_size": 35.0}, "HISS against HSE06, relaxed": {"on_each_member's_sign": {"agree": 7, "disagree": 0}, "on_each_pair's_order": {"agree": 10, "disagree": 0, "too_close_to_tell": 11}, "mean_difference": 0.51, "mean_absolute_difference_as_percent_of_the_mean_size": 29.1, "mean_absolute_difference_in_changes_between_members_as_percent_of_their_mean_size": 110.5}}}]}